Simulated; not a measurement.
{"series": "on bare Si(100), with buckled dimers (p(2×2)): a precursor of Al dissociates at its bond to Me", "what_changes": "the rest of the precursor", "about": "These values are gathered from the members' own records, and the series may have further members that aren't given here. A pair of members is compared in the methods that have both. The methods disagree on it if two put it in opposite orders, each by more than any stated margin, and it's otherwise too close to tell if one is within that margin. Signs are counted likewise. A percentage is null where the mean size is within the margin. Agreement between methods doesn't show that they're right.", "quantities": [{"quantity": "the reaction energy, in eV", "methods_and_checks": ["Plane-wave PAW DFT on slabs in VASP 6.6.1, with no zero-point terms. A learned potential proposed the structures, r²SCAN+rVV10 converged them, and any other method is a single point on those. This sort of step missed our check against measurements. Against 2 measured activation energies of water's and methanol's sticking on Si(001), with zero-point terms added, r²SCAN+rVV10 was off by 0.45 eV on average (123% of their mean size), and too low in each. On the same structures the error was 0.27 eV (74%) in HSE06-D3(BJ), 0.33 eV (92%) in rev-vdW-DF2, 0.15 eV (40%) in RPBE. An apparent activation energy of sticking is only a rough measure of the saddle's energy from the gas. No precursor was checked. These checks, and any counts of repeated searches, are from calculations in our DFT code, another code. On our DFT code's structures for 81 cases, VASP's barriers and energies differed from that code's by a mean 0.016 eV in r²SCAN+rVV10 (1.4% of their mean size), by 0.009 eV or less in HSE06-D3(BJ) and RPBE (under 1%), and by 0.031 eV in rev-vdW-DF2 (3%). In the 38 quickest of 64 cases that were repeated whole, r²SCAN+rVV10's values differed by a median 0.013 eV (1%). But three of those searches ended with another path or site, and had values up to fourfold, or 1.5 eV, apart. RPBE has no dispersion term, so can put a state that dispersion binds, as it does a large adsorbed molecule, far too high. The methods' agreement is therefore also counted without it."], "members": [{"member": "AlMe₂Cl monomer", "r²SCAN+rVV10": -2.87, "HSE06-D3(BJ)": -2.93, "rev-vdW-DF2": -2.64, "RPBE": -1.83}, {"member": "AlMe₃ monomer", "r²SCAN+rVV10": -2.86, "HSE06-D3(BJ)": -2.89, "rev-vdW-DF2": -2.64, "RPBE": -1.83}], "agreement": {"margin": 0.03, "all methods but RPBE": {"on_each_member's_sign": {"agree": 2, "disagree": 0}, "on_each_pair's_order": {"agree": 0, "disagree": 0, "too_close_to_tell": 1}}, "all methods": {"on_each_member's_sign": {"agree": 2, "disagree": 0}, "on_each_pair's_order": {"agree": 0, "disagree": 0, "too_close_to_tell": 1}}, "HSE06-D3(BJ) against r²SCAN+rVV10": {"on_each_member's_sign": {"agree": 2, "disagree": 0}, "on_each_pair's_order": {"agree": 0, "disagree": 0, "too_close_to_tell": 1}, "mean_difference": -0.045, "mean_absolute_difference_as_percent_of_the_mean_size": 1.6, "mean_absolute_difference_in_changes_between_members_as_percent_of_their_mean_size": null}, "rev-vdW-DF2 against r²SCAN+rVV10": {"on_each_member's_sign": {"agree": 2, "disagree": 0}, "on_each_pair's_order": {"agree": 0, "disagree": 0, "too_close_to_tell": 1}, "mean_difference": 0.225, "mean_absolute_difference_as_percent_of_the_mean_size": 7.9, "mean_absolute_difference_in_changes_between_members_as_percent_of_their_mean_size": null}, "RPBE against r²SCAN+rVV10": {"on_each_member's_sign": {"agree": 2, "disagree": 0}, "on_each_pair's_order": {"agree": 0, "disagree": 0, "too_close_to_tell": 1}, "mean_difference": 1.03, "mean_absolute_difference_as_percent_of_the_mean_size": 36.1, "mean_absolute_difference_in_changes_between_members_as_percent_of_their_mean_size": null}}}]}